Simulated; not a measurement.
{"formula": "NbCo7", "space_group": "Fm-3m", "property": "magnetic ground state among collinear orders", "method": {"name": "r²SCAN", "program": "dft", "known_error": "On metals of V to Ni other than oxides and halides in our tests, it told rightly whether a magnet has a net moment or is an antiferromagnet in 82 of 96, made strong magnets' net moments 14% too large on average, and gave moments to 13 of 22 that have no magnetic order. Its competing phases and elements may have used any of our builds. Put on one zero, their energies agreed within 0.13 meV per atom in nine of ten, but about one magnetic run in fifty ended in another state."}, "notes": ["The moments are spins alone, and a site's is that within a sphere whose radius is about 0.4 of its atom's shortest bond.", "A label such as Co1 counts that element's sites, in the structure's order.", "Moments that are too large can reverse the polarisation's sign, as they do in iron.", "r²SCAN puts the magnetic metals Cr, Fe and Co too low in energy beside many of their compounds, so one that has been made can seem unstable, most of all where that element is among its competing phases.", "In our tests r²SCAN made most magnetic metals' net moments too large, a few by over half. A weak moment can be several times too large, and even a large one may not be real."], "caution": "Some of these results are doubtful; see the notes after them.", "structure": {"cell": {"a": 7.173}, "sites": [["Nb", "4a", 0, 0, 0], ["Co", "4b", 0.5, 0.5, 0.5], ["Co", "24d", 0, 0.25, 0.25]], "relaxed_in": "r²SCAN", "starting_structure": "a guess, made by putting other elements into a known structure and scaling its cell"}, "values": {"magnetic_order": "ferromagnetic", "kind_of_order_is_decided_in_this_method": true, "net_moment_μB_per_formula_unit": 9.64, "magnetisation_T": 1.22, "site_moments_μB": {"Nb": -0.49, "Co1": 2.11, "Co2": 1.5}, "spin_polarisation_at_fermi_level_percent": -81, "list_of_orders": [{"order": "parallel spins", "energy_meV_per_magnetic_atom": 0}, {"order": "spins opposed in 1/4 of the Co1–Co2 pairs at 2.54 Å and 1/4 of the Co2–Co2 pairs at 2.54 Å", "energy_meV_per_magnetic_atom": 88}, {"order": "spins opposed in 1/3 of the Co1–Co2 pairs at 2.54 Å and 2/3 of the Co2–Co2 pairs at 2.54 Å", "energy_meV_per_magnetic_atom": 130}]}, "ground_state": {"method": "r²SCAN", "program": "dft", "energy_above_hull_meV_per_atom": 124}, "notes_on_the_results": {"notes": ["By their coarse meshes of k-points, the list's energies can be several meV off.", "The polarisation is averaged over about 0.1 eV, and is negative since it favours the minority spin.", "The opposed moments on Nb are too small to count in the order's name, and over 0.5 μB they would make it ferrimagnetic.", "This is the lowest state found from 12 collinear starts. The list's distances and energies, per Co, are from rougher runs with fewer k-points, on the structure relaxed from parallel spins. With the two compared states relaxed and with the full k-points, the best other state lies 74 meV per Co higher. The list leaves out further states, from +130 up."]}}